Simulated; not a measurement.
{"material": "Cu(001) on HfO₂(111) (baddeleyite structure)", "family": "metal films on oxides and halides", "design": {"metal": "Cu(001)", "substrate": "HfO2(111)"}, "interface": "Cu(001) on HfO₂(111) (baddeleyite structure)", "metal_structure": "fcc", "model": "A clean film on a clean face, at 0 K. It is strained to a common cell with at least six of its atoms to a layer, and never to a smaller one or a multiple of that, even where the two lattices match, so it usually meets the face at many different sites. The work of adhesion is the work to part them, or twice the metal's surface energy if that is less. The contact angle follows from it by the Young–Dupré equation.", "method": "r²SCAN+rVV10 with PAW at 450 eV, in the DFT code. The learned potential PET-MAD searched for the face's reconstruction and the film's placing, and DFT relaxed the lowest that it found, with the ceramic's lower half held and the film's outer layers rigid. There is no dipole correction. Each material's crystal and surface energy, and an insulator's band edges, were calculated once beforehand, and aren't among this design's timed runs.", "check_against_measurements": {"summary": "The work of adhesion was compared with published wetting, mostly read at second hand (Harding 1970, Ogino 1973, Li 1992, Gladkikh 2015, and others). Nearly all is of liquid drops, whose works were divided by 0.78, the median ratio of the liquids' measured tensions to the calculated surface energies. On 46 pairs, changes were 0.73 J/m² off, against 0.84 for predicting none, but changes of substrate alone were no better than predicting none, and Fe, Co and Ni on silica came out about 1 J/m² too low. So the least change is supported only for a change of metal. A single contact angle, fitted to all pairs, does better, at 0.60. Pairs that reacted in the laboratory were left out, though some are allowed here, such as Ti on MgO. The angle was not scored, and the height and the barrier are unchecked. Three pairs that were found later, on Y₂O₃ and BaTiO₃, were missed by 0.4 to 0.6 J/m², and leave those figures nearly as they are. Only 16 of the listed crystals were compared, so the rest are unchecked, as are films of Sb, Bi and compounds.", "properties": {"work of adhesion": {"bar": "missed, with an error in a change of 0.73 J/m² where at most 0.45 was allowed, and 73% of signs right where 80% were needed", "least_change_taken_as_resolved": "0.8 J/m²"}}, "failed": {"a work of adhesion's change between two substrates": "an error in a change of 0.68 J/m², against a bar of 0.45 and 0.60 for predicting no change"}}, "work_of_adhesion_J_per_m2": 1.05, "work_to_part_J_per_m2": 1.05, "work_to_part_before_sides_relax_J_per_m2": 1.27, "work_to_part_by_PET_MAD_J_per_m2": 0.7, "given_back_as_sides_relax_J_per_m2": {"film": 0.06, "ceramic": 0.16}, "contact_angle_degrees": 119, "metal_surface_energy_J_per_m2": 2.02, "ceramic_surface_energy_mean_of_both_faces_J_per_m2": 1.7, "first_layer_above_highest_ceramic_atom_angstrom": 1.62, "first_layer_to_nearest_ceramic_atom": {"Cu–O": {"least_angstrom": 2.0, "mean_angstrom": 2.44, "film_atoms": 15, "film_atoms_near_the_least": 9, "near_means_within_angstrom": 0.35}, "Cu–Hf": {"least_angstrom": 2.87, "mean_angstrom": 3.09, "film_atoms": 15, "film_atoms_near_the_least": 13, "near_means_within_angstrom": 0.35}}, "in_the_top_angstrom_of_a_cell_of_the_bare_face": "4 O and 1 Hf", "area_angstrom2": 97.4, "film_principal_strains": [0.0458, -0.0207], "angle_as_laid_between_film_shortest_in_plane_bond_and_face_shortest_repeat_degrees": 32.9, "k_mesh": [3, 2, 1], "electron_barrier_with_HSE06_edges_eV": 1.71, "ceramic_HSE06_gap_on_its_mesh_eV": 5.71, "barrier_range_over_the_middle_atoms_eV": 0.98, "barrier_definition": "The bulk's HSE06 conduction edge, lined up on the electrostatic potential at the slab's middle atoms, less the slab's r²SCAN+rVV10 Fermi level. The range is the span of those atoms' line-ups. That span is between single sites of a thin, relaxed slab, and isn't the mean's error. In 173 test designs the innermost atoms alone moved the mean by at most about 0.25 eV.", "bulk_HSE06_and_r2SCAN_edges_seconds_on_16_CPUs": 60, "crystals": ["HfO₂ is indexed in P21/c, with a = 5.092 Å, b = 5.184 Å, c = 5.259 Å, β = 99.3°, as DFT relaxed it."], "structure_relaxed_by_PET_MAD": {"cell_angstrom": [[4.165, 6.702, 0.0], [-10.368, 6.702, 0.0], [0.0, 0.0, 25.871]], "elements": ["O", "O", "O", "O", "O", "O", "O", "O", "Hf", "Hf", "Hf", "Hf", "Hf", "Hf", "Hf", "Hf", "O", "O", "O", "O", "O", "O", "O", "O", "O", "O", "O", "O", "O", "O", "O", "O", "Hf", "Hf", "Hf", "Hf", "Hf", "Hf", "Hf", "Hf", "O", "O", "O", "O", "O", "O", "O", "O", "O", "O", "O", "O", "O", "O", "O", "O", "Hf", "Hf", "Hf", "Hf", "Hf", "Hf", "Hf", "Hf", "O", "O", "O", "O", "O", "O", "O", "O", "Cu", "Cu", "Cu", "Cu", "Cu", "Cu", "Cu", "Cu", "Cu", "Cu", "Cu", "Cu", "Cu", "Cu", "Cu", "Cu", "Cu", "Cu", "Cu", "Cu", "Cu", "Cu", "Cu", "Cu", "Cu", "Cu", "Cu", "Cu", "Cu", "Cu", "Cu", "Cu", "Cu", "Cu", "Cu", "Cu", "Cu", "Cu", "Cu", "Cu", "Cu", "Cu", "Cu", "Cu", "Cu", "Cu", "Cu", "Cu", "Cu", "Cu", "Cu", "Cu", "Cu", "Cu", "Cu", "Cu", "Cu", "Cu", "Cu", "Cu"], "positions_angstrom": [[-7.062, 10.242, 5.5], [-3.96, 3.54, 5.5], [-1.061, 2.864, 5.762], [-4.162, 9.566, 5.762], [1.013, 5.406, 5.832], [-6.254, 5.406, 5.832], [-2.454, 6.222, 6.024], [-5.556, 12.924, 6.024], [2.962, 5.24, 6.432], [-4.305, 5.24, 6.432], [-0.739, 4.831, 6.506], [-3.841, 11.533, 6.506], [-6.043, 9.004, 6.684], [-2.942, 2.302, 6.684], [0.366, 1.568, 6.77], [-2.735, 8.27, 6.77], [-4.638, 7.376, 7.08], [2.629, 7.376, 7.08], [-7.951, 8.268, 7.152], [-0.684, 8.268, 7.152], [-5.757, 10.79, 7.614], [-2.656, 4.088, 7.614], [0.294, 3.426, 7.744], [-2.807, 10.128, 7.744], [-0.493, 5.786, 8.302], [-7.76, 5.786, 8.302], [2.439, 5.121, 8.471], [-4.828, 5.121, 8.471], [0.431, 0.906, 8.705], [-2.67, 7.608, 8.705], [-6.028, 8.54, 8.887], [1.239, 8.54, 8.887], [-7.93, 7.572, 9.251], [-0.664, 7.572, 9.251], [-4.538, 7.081, 9.336], [2.729, 7.081, 9.336], [0.58, 4.411, 9.484], [-6.686, 4.411, 9.484], [-6.36, 10.623, 9.604], [-3.27, 3.914, 9.599], [-8.224, 9.663, 9.973], [-0.978, 9.652, 9.981], [-1.277, 3.882, 10.176], [-4.367, 10.601, 10.201], [0.89, 6.351, 10.356], [-6.38, 6.354, 10.37], [-6.56, 12.412, 10.547], [-3.469, 5.707, 10.541], [-4.226, 8.078, 11.134], [-1.158, 1.344, 11.144], [-8.532, 7.453, 11.264], [-1.235, 7.421, 11.281], [-6.346, 9.944, 11.74], [-3.256, 3.234, 11.716], [0.694, 4.107, 11.768], [-2.389, 10.808, 11.821], [-1.227, 3.169, 12.13], [-4.315, 9.889, 12.161], [-8.228, 9.286, 12.146], [-0.949, 9.268, 12.163], [-3.154, 6.651, 12.311], [4.101, 6.65, 12.325], [0.349, 6.181, 12.359], [-6.919, 6.206, 12.373], [-1.517, 5.264, 12.732], [-4.603, 12.023, 12.71], [2.301, 6.04, 13.015], [-4.944, 6.146, 13.06], [0.26, 1.926, 13.094], [-2.785, 8.567, 13.09], [-7.217, 7.93, 13.378], [0.133, 7.93, 13.394], [-1.735, 13.956, 15.054], [0.28, 12.564, 15.03], [2.451, 11.338, 14.829], [4.487, 9.905, 14.951], [-3.766, 15.362, 15.111], [-3.142, 11.64, 15.173], [-1.052, 10.386, 15.148], [1.082, 9.135, 14.898], [3.134, 7.684, 15.104], [-5.199, 12.984, 15.168], [-0.367, 16.215, 15.151], [1.67, 14.857, 15.052], [3.825, 13.559, 15.109], [5.892, 12.081, 14.919], [-2.382, 17.51, 15.083], [-2.076, 15.727, 16.848], [-0.011, 14.361, 16.809], [2.064, 13.047, 16.749], [4.151, 11.723, 16.714], [6.194, 10.387, 16.776], [-3.447, 13.509, 16.83], [-1.388, 12.176, 16.832], [0.739, 10.837, 16.755], [2.759, 9.524, 16.729], [4.846, 8.158, 16.808], [-4.869, 11.252, 16.872], [-2.771, 9.888, 16.858], [-0.688, 8.598, 16.82], [1.385, 7.263, 16.797], [3.405, 5.891, 16.807], [-1.731, 13.946, 18.59], [0.343, 12.606, 18.59], [2.416, 11.266, 18.59], [4.49, 9.925, 18.59], [-3.804, 15.287, 18.59], [-3.119, 11.712, 18.59], [-1.046, 10.372, 18.59], [1.028, 9.032, 18.59], [3.102, 7.691, 18.59], [-5.193, 13.053, 18.59], [-0.342, 16.18, 18.59], [1.731, 14.84, 18.59], [3.805, 13.5, 18.59], [5.878, 12.159, 18.59], [-2.416, 17.521, 18.59], [-2.073, 15.734, 20.371], [0.0, 14.393, 20.371], [2.074, 13.053, 20.371], [4.148, 11.713, 20.371], [6.221, 10.372, 20.371], [-3.462, 13.5, 20.371], [-1.388, 12.159, 20.371], [0.686, 10.819, 20.371], [2.759, 9.479, 20.371], [4.833, 8.138, 20.371], [-4.85, 11.266, 20.371], [-2.777, 9.925, 20.371], [-0.703, 8.585, 20.371], [1.371, 7.245, 20.371], [3.444, 5.904, 20.371]]}, "structure_relaxed_by_DFT": {"cell_angstrom": [[4.165, 6.702, 0.0], [-10.368, 6.702, 0.0], [0.0, 0.0, 25.871]], "elements": ["O", "O", "O", "O", "O", "O", "O", "O", "Hf", "Hf", "Hf", "Hf", "Hf", "Hf", "Hf", "Hf", "O", "O", "O", "O", "O", "O", "O", "O", "O", "O", "O", "O", "O", "O", "O", "O", "Hf", "Hf", "Hf", "Hf", "Hf", "Hf", "Hf", "Hf", "O", "O", "O", "O", "O", "O", "O", "O", "O", "O", "O", "O", "O", "O", "O", "O", "Hf", "Hf", "Hf", "Hf", "Hf", "Hf", "Hf", "Hf", "O", "O", "O", "O", "O", "O", "O", "O", "Cu", "Cu", "Cu", "Cu", "Cu", "Cu", "Cu", "Cu", "Cu", "Cu", "Cu", "Cu", "Cu", "Cu", "Cu", "Cu", "Cu", "Cu", "Cu", "Cu", "Cu", "Cu", "Cu", "Cu", "Cu", "Cu", "Cu", "Cu", "Cu", "Cu", "Cu", "Cu", "Cu", "Cu", "Cu", "Cu", "Cu", "Cu", "Cu", "Cu", "Cu", "Cu", "Cu", "Cu", "Cu", "Cu", "Cu", "Cu", "Cu", "Cu", "Cu", "Cu", "Cu", "Cu", "Cu", "Cu", "Cu", "Cu", "Cu", "Cu"], "positions_angstrom": [[-7.062, 10.242, 5.5], [-3.96, 3.54, 5.5], [-1.061, 2.864, 5.762], [-4.162, 9.566, 5.762], [1.013, 5.406, 5.832], [-6.254, 5.406, 5.832], [-2.454, 6.222, 6.024], [-5.556, 12.924, 6.024], [2.962, 5.24, 6.432], [-4.305, 5.24, 6.432], [-0.739, 4.831, 6.506], [-3.841, 11.533, 6.506], [-6.043, 9.004, 6.684], [-2.942, 2.302, 6.684], [0.366, 1.568, 6.77], [-2.735, 8.27, 6.77], [-4.638, 7.376, 7.08], [2.629, 7.376, 7.08], [-7.951, 8.268, 7.152], [-0.684, 8.268, 7.152], [-5.757, 10.79, 7.614], [-2.656, 4.088, 7.614], [0.294, 3.426, 7.744], [-2.807, 10.128, 7.744], [-0.493, 5.786, 8.302], [-7.76, 5.786, 8.302], [2.439, 5.121, 8.471], [-4.828, 5.121, 8.471], [0.431, 0.906, 8.705], [-2.67, 7.608, 8.705], [-6.028, 8.54, 8.887], [1.239, 8.54, 8.887], [-7.93, 7.572, 9.251], [-0.664, 7.572, 9.251], [-4.538, 7.081, 9.336], [2.729, 7.081, 9.336], [0.58, 4.411, 9.484], [-6.686, 4.411, 9.484], [-6.356, 10.618, 9.623], [-3.267, 3.909, 9.617], [-8.235, 9.659, 9.95], [-0.982, 9.653, 9.96], [-1.274, 3.887, 10.148], [-4.37, 10.604, 10.163], [0.892, 6.353, 10.331], [-6.38, 6.353, 10.354], [-6.57, 12.404, 10.531], [-3.464, 5.702, 10.52], [-4.201, 8.09, 11.086], [-1.128, 1.356, 11.102], [-8.524, 7.448, 11.239], [-1.216, 7.422, 11.26], [-6.339, 9.898, 11.697], [-3.241, 3.187, 11.673], [0.697, 4.101, 11.732], [-2.392, 10.8, 11.773], [-1.216, 3.166, 12.126], [-4.307, 9.887, 12.154], [-8.229, 9.277, 12.139], [-0.943, 9.279, 12.184], [-3.129, 6.653, 12.291], [4.114, 6.646, 12.319], [0.342, 6.174, 12.343], [-6.919, 6.182, 12.382], [-1.534, 5.246, 12.681], [-4.625, 12.0, 12.647], [2.292, 6.068, 12.944], [-4.926, 6.165, 12.991], [0.264, 1.922, 13.064], [-2.785, 8.561, 13.05], [-7.231, 7.912, 13.353], [0.124, 7.913, 13.368], [-1.768, 13.966, 15.003], [0.226, 12.538, 14.928], [2.412, 11.333, 14.795], [4.479, 9.954, 14.91], [-3.802, 15.381, 15.052], [-3.154, 11.646, 15.099], [-1.089, 10.377, 15.055], [1.052, 9.144, 14.854], [3.127, 7.706, 15.037], [-5.221, 12.987, 15.11], [-0.386, 16.222, 15.091], [1.65, 14.852, 15.006], [3.799, 13.536, 15.049], [5.905, 12.118, 14.866], [-2.395, 17.516, 15.028], [-2.093, 15.733, 16.774], [-0.037, 14.363, 16.727], [2.028, 13.046, 16.668], [4.139, 11.735, 16.654], [6.184, 10.401, 16.707], [-3.471, 13.515, 16.746], [-1.412, 12.177, 16.754], [0.699, 10.839, 16.681], [2.741, 9.53, 16.656], [4.828, 8.164, 16.745], [-4.88, 11.258, 16.802], [-2.787, 9.897, 16.78], [-0.706, 8.6, 16.738], [1.371, 7.279, 16.718], [3.395, 5.91, 16.731], [-1.747, 13.955, 18.494], [0.327, 12.614, 18.494], [2.4, 11.274, 18.494], [4.474, 9.934, 18.494], [-3.82, 15.295, 18.494], [-3.135, 11.721, 18.494], [-1.062, 10.38, 18.494], [1.012, 9.04, 18.494], [3.085, 7.7, 18.494], [-5.209, 13.061, 18.494], [-0.358, 16.189, 18.494], [1.715, 14.848, 18.494], [3.789, 13.508, 18.494], [5.862, 12.168, 18.494], [-2.432, 17.529, 18.494], [-2.089, 15.742, 20.274], [-0.016, 14.402, 20.274], [2.058, 13.061, 20.274], [4.131, 11.721, 20.274], [6.205, 10.38, 20.274], [-3.478, 13.508, 20.274], [-1.404, 12.168, 20.274], [0.669, 10.827, 20.274], [2.743, 9.487, 20.274], [4.816, 8.146, 20.274], [-4.866, 11.274, 20.274], [-2.793, 9.934, 20.274], [-0.719, 8.593, 20.274], [1.354, 7.253, 20.274], [3.428, 5.912, 20.274]]}, "run_times": ["search of a film's placings with PET-MAD (132 atoms): 119 s on 16 vCPUs (AMD EPYC).", "r²SCAN+rVV10 relaxation of a slab, 5 runs (60 to 132 atoms): 49 to 324 s each on 16 vCPUs (AMD EPYC).", "r²SCAN+rVV10 levels of a slab (132 atoms): 120 s on 16 vCPUs (AMD EPYC)."]}